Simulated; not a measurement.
{"formula": "Y3CuS2", "space_group": "Immm", "property": "magnetic moments under pressure", "method": {"name": "r²SCAN, from cells of slightly less and more volume with the shape and atoms relaxed, at 0 K", "program": "dft", "known_error": "In our tests of r²SCAN on three strongly magnetic metals, the net moment's fall with pressure was within 12% of the measured one in two of them, but three times too small in YFe₂, and in 29 crystals whose d ln m/d ln V was 1 or more, another meta-GGA found no magnetic order in half, and typically differed by a factor of two in the rest."}, "caution": "The crystal's structure or ground state is in some doubt; see the notes after the results.", "structure": {"cell": {"a": 3.853, "b": 5.6, "c": 12.161}, "sites": [["Y", "2a", 0, 0, 0], ["Y", "4i", 0, 0, 0.331], ["Cu", "2d", 0.5, 0, 0.5], ["S", "4j", 0.5, 0, 0.1668]], "relaxed_in": "r²SCAN", "starting_structure": "a calculated one from the Alexandria database"}, "values": {"log_moment_slope_with_log_volume": 3.47, "hydrostatic_bulk_modulus_GPa": 82.5}, "ground_state": {"method": "r²SCAN", "program": "dft", "energy_above_hull_meV_per_atom": 62, "magnetic_order": "ferromagnetic", "kind_of_order_is_decided_in_this_method": false}, "notes_on_the_results": {"notes": ["With 2% less and more volume (steps of 0.02 in ln V), and the shape and atoms relaxed, in the same magnetic order, the pressure changes by +1.72 and −1.58 GPa, which is a bulk modulus of 82.5 GPa. Each 1% of volume changes a by 0.33%, b by 0.33% and c by 0.34%.", "The integral of the spin density's size, which is 0.06 μB per atom, changes by −6.13% when squeezed and by +7.75% when stretched, so d ln m/d ln V is 3.47. The net moment changes by −0.022 and +0.027 μB per formula unit.", "The remaining notes are on the crystal's structure and ground state.", "The magnetic order is undecided, since no order with opposed spins was tried. DFT often gives a metal weak moments that the real one lacks, so this one's may not be real."]}, "run_times": {"this_property": ["r²SCAN relaxation in a fixed cell, 8 runs (6 atoms, 648 k-points, spin-polarised): from 27 s to 50 s (both of those: 3 steps) on 16 vCPUs (Intel Xeon), summing to 4.8 min."]}}